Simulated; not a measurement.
{"formula": "Ba2Ge2Bi", "space_group": "Cmmm", "property": "relaxed structure and formation energy", "method": {"name": "r²SCAN+rVV10", "program": "dft"}, "notes": ["A learned potential took the relaxation's first steps, and DFT finished it. No distortion of lower symmetry was looked for, except any that an order of spins or orbitals brings, so the crystal may be unstable against one.", "The values with spin–orbit coupling rest on a further run, with no atom moved. All the others leave it out.", "The hull is built from a list of measured and predicted phases of these elements, in the same method. Most of those were relaxed by a learned potential and then loosely by DFT, which in a few left the potential's cell as it was.", "Without spin–orbit coupling, which lowers free atoms of Tl, Pb, Bi and Po, the cohesive energy is too high.", "The states at the Fermi level are averaged over about 0.1 eV.", "The formation energy is relative to bcc Ba, diamond Ge and rhombohedral Bi.", "Our list of phases has no other structure of this formula, so none was compared."], "structure": {"cell": {"a": 4.404, "b": 15.003, "c": 4.78}, "sites": [["Ba", "4i", 0, 0.1234, 0], ["Ge", "4j", 0, 0.2957, 0.5], ["Bi", "2c", 0.5, 0, 0.5]], "relaxed_in": "r²SCAN+rVV10", "before_relaxation": {"source": "a calculated one from the Alexandria database", "space_group": "Cmmm", "cell": {"a": 4.377, "b": 15.411, "c": 4.893}, "sites": [["Ba", "4i", 0, 0.1267, 0], ["Ge", "4j", 0, 0.2963, 0.5], ["Bi", "2c", 0.5, 0, 0.5]]}}, "values": {"formation_energy_eV_per_atom": -0.785, "energy_above_hull_meV_per_atom": 44, "cohesive_energy_eV_per_atom": 3.81, "band_gap_eV": 0.0, "states_at_fermi_level_per_eV_per_atom": 0.42, "unenhanced_sommerfeld_coefficient_mJ_per_K2_per_mol_of_atoms": 0.99, "density_g_per_cm3": 6.61, "volume_Å3_per_atom": 31.58, "magnetic_order": "none", "formation_energy_with_spin_orbit_eV_per_atom": -0.787, "band_gap_with_spin_orbit_eV": 0.0, "states_at_fermi_level_with_spin_orbit_per_eV_per_atom": 0.42, "dimensions_of_bonding": 3, "is_polar": false, "nearest_neighbours_Å": {"Ge–Ge": 2.59, "Ge–Bi": 3.06, "Ba–Ge": 3.47}, "neighbours": {"Ba": "6 Ge (4 at 3.47 and 2 at 3.52 Å), 1 Ba at 3.70 Å and 4 Bi at 3.74 Å", "Ge": "2 Ge at 2.59 Å (116° apart), 1 Bi at 3.06 Å and 6 Ba (4 at 3.47 and 2 at 3.52 Å)", "Bi": "2 Ge at 3.06 Å (180° apart) and 8 Ba at 3.74 Å"}, "lowest_mixture_of_other_formulas": [{"formula": "BaGe2", "space_group": "Pnma", "share_of_atoms": 0.6, "formation_energy_eV_per_atom": -0.644, "structure_is_from": "the Materials Project"}, {"formula": "Ba11Bi10", "space_group": "Immm", "share_of_atoms": 0.323, "formation_energy_eV_per_atom": -1.142, "structure_is_by_analogy": true}, {"formula": "Ba2Bi3", "space_group": "Immm", "share_of_atoms": 0.077, "formation_energy_eV_per_atom": -0.952, "structure_is_from": "the Materials Project"}], "energy_above_that_mixture_meV_per_atom": 44}, "notes_on_the_results": {"notes": ["No moments survive from a start with parallel spins."], "on_the_method": {"known_error": "On compounds with a large volume per atom in our tests, it missed measured formation enthalpies by 0.06 eV per atom and volumes by 1.7% on average. Its competing phases and elements may have used any of our builds. Put on one zero, their energies agreed within 0.13 meV per atom in nine of ten, but about one magnetic run in fifty ended in another state."}}, "run_times": {"relaxation_and_ground_state": ["The learned potential PET-MAD, first guess at the structure, which DFT may not use (5 atoms): 13 s on 4 vCPUs (AMD EPYC).", "r²SCAN+rVV10 single point, 4 runs (5 atoms): from 7 s (216 k-points, light settings) to 13 s (72 k-points, spin-polarised) on 4 vCPUs (AMD EPYC), summing to 41 s.", "r²SCAN+rVV10 relaxation, 2 runs (5 atoms): 9 s (240 k-points, 6 steps) and 12 s (576 k-points, 4 steps) on 16 vCPUs (AMD EPYC).", "r²SCAN+rVV10 single point with band energies (5 atoms, 270 k-points, bands at 262 k-points): 8 s on 16 vCPUs (AMD EPYC).", "r²SCAN+rVV10 single point with density of states (5 atoms, 144 k-points, 1,152-point k-mesh for the density of states): 7 s on 16 vCPUs (AMD EPYC).", "r²SCAN+rVV10+SOC single point with density of states (5 atoms, 144 k-points, 1,152-point k-mesh for the density of states): 17 s on 16 vCPUs (AMD EPYC).", "Together these used 18 vCPU-minutes."]}}